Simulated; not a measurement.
{"fragment": "RuO4", "formula": "RuO4", "covered_by": "CO*, 6 in the cell, or 5.9 a nm²", "face": "Ru(0001)", "about": "Part of a network of reactions for the thermal atomic layer deposition of Ru on itself. The slab was cut from the crystal at rev-vdW-DF2's lattice (a = 2.711, c = 4.276 Å), and is 6.4 Å thick, with its lowest 50% of atoms held. In rev-vdW-DF2's tests of this slab with Cl, CO and an adatom, a finer k-mesh than the energies' moved an energy of adsorption by up to 0.01 eV (0.5%), a wider cell (where the site was the same) by 0.01 eV (0.6%), and more held layers by 0.07 eV (3.3%), where the percentages are of those energies' mean size.", "method": "Plane-wave PAW DFT in our DFT code. rev-vdW-DF2 made the structures and vibrations, from starts that learned potentials proposed, and r²SCAN+rVV10, optB88-vdW and RPBE are single points on those structures. optB88-vdW is close kin to rev-vdW-DF2, so their agreement shows little. RPBE has no dispersion, so it binds large fragments too weakly, to the slab and to each other. A star marks what is adsorbed. Energies are electronic, with no zero-point energy unless they say so. PET-MAD ran with D3 dispersion. The slab is Ru64, with its lowest 32 atoms held, in a cell of 1.02 nm² by 27.5 Å, with a dipole correction. Its k-mesh is 2×2 shifted for structures and 3×3 shifted for energies, which are extrapolated from a Gaussian smearing of 0.2 eV. Each energy had a search for lower electronic states. rev-vdW-DF2's also tested for a magnet, and the other methods have spin only where it found one. In a bond or a structure the slab's atoms are marked (s) and the layer's (l), and z is from the slab's highest atom under the layer alone. Atoms count as bonded within 1.22 times the sum of their covalent radii plus 0.1 Å, and hollows of different stacking aren't told apart. Wavenumbers are with the slab held still, so by the reduced mass the stretch of a bond to one of its atoms is too low, by up to about half where that atom is much the lighter. The layer is held still too, so the stretch of a heavy atom's bond to one of its light atoms can be several times too low. The layer's copies are spectators, and whatever the equation names is added to them. Every structure has that same count, which stay whole on the slab but are arranged anew, and its energy is taken against the layer alone, as its own search arranged it, which needn't be the lowest way. What is added can squeeze the spectators into the rest of a small cell, which can cost more than on a wide face at this coverage. Only a metal atom that is added, bare or in a complex, may bond to spectators, and not if one of its ligands is their like. Any other bond to one counts as another species, and so as another step. Whether such a layer would form, or last at a process's temperature, isn't tested here.", "the_layer_alone_in_rev-vdW-DF2": {"copies_by_their_bonds": {"C to 1 Ru": 6}}, "known_errors": ["Against 9 binding energies of H, O and small molecules on Ru, Rh and Ir, derived from measurements, the mean absolute error was 0.33 eV (29% of the mean size) in rev-vdW-DF2, 0.49 (43%) in r²SCAN+rVV10, 0.33 (29%) in optB88-vdW and 0.29 (25%) in RPBE. In rev-vdW-DF2, all of them were too strong. RPBE's error is mostly that of NH₃ and two alkanes, which it binds too weakly or not at all. In rev-vdW-DF2, 7 differences between them of over 0.2 eV (0.61 on average) were 25% off, and 100% had the right sign. So rev-vdW-DF2 missed our pass mark (0.2 eV and 25%, with differences under 50% off and 85% right in sign). Trends between faces are barely tested. No measured case had a halogen, a precursor or a large ligand, or was on Mo or a compound.", "In all 26 whole reactions that were checked against tabulated enthalpies (of metal halides, carbonyls and RuO₄), all four methods put the way from the gaseous precursor to the film too far uphill, by a mean 1.6 to 1.9 eV a molecule (47% to 57% of the mean size). Their spread doesn't show this error, and how it's shared among the steps is unknown.", "That check is of clean faces. Among spectators only two values were checked, water's binding among O on Ru and CO's barrier to burning among O on Rh (with 0.44 of a layer, against the measured 0.5), and the mean absolute error was 0.18 eV (20% of the mean size) in rev-vdW-DF2, 0.33 (37%) in r²SCAN+rVV10, 0.18 (21%) in optB88-vdW and 0.27 (30%) in RPBE. These are too few for a pass.", "A lower arrangement may exist. A fragment that is no step's reactant has seldom had such a start.", "Of 161 random states and tops on covered faces, a search twice as long from another seed found one lower by over 0.1 eV for 29 (18%), by 1.12 eV at most, and only a higher one for 25. It found one for 1 of the 2 that had none.", "In 14 random cases with no spin in the narrower cells, VASP's r²SCAN+rVV10 gave the saddles' heights over their two ends within 0.008 eV of this program's on average (1.0% of their mean size), and 0.04 eV at worst."], "search": "The learned potential PET-MAD relaxed 56 starts, and then 32 changes to the lowest. The starts brought the free molecule down onto the layer or into a hole in it, or took its poses from the clean face, so a lower form may lie behind a barrier. Some were set aside, as it broke up (14 starts). Another learned potential relaxed the lowest again. DFT relaxed 7 of the proposed structures. The given state is from one that was taken from the path of a step.", "reaction": "RuO4(g) → RuO4*", "its_energy_eV": {"covered": {"rev-vdW-DF2": -4.06, "r²SCAN+rVV10": -4.78, "optB88-vdW": -3.96, "RPBE": -1.34, "range": "3.44 eV, 97% of their mean size (0.82 eV without RPBE)", "signs": "agree"}, "clean": {"rev-vdW-DF2": -4.7, "r²SCAN+rVV10": -5.44, "optB88-vdW": -4.7, "RPBE": -2.85}}, "rise_from_the_clean_face_eV": {"rev-vdW-DF2": 0.63, "r²SCAN+rVV10": 0.65, "optB88-vdW": 0.73, "RPBE": 1.51, "range": "0.88 eV, 100% of their mean size (0.10 eV without RPBE)", "signs": "agree"}, "entrance": "PET-MAD pressed the molecule through the layer onto the slab and lifted it off in several ways, and DFT relaxed only the highest point of the lowest one or two, with the height of its centre held and springs that keep its bonds from stretching far, which can raise it. A point whose layer then moved by over 0.8 Å is passed over, so the easiest way in may be lower. It lay 4.4 Å from the slab, and at -0.18 eV against the free molecule in rev-vdW-DF2. So no clear barrier over the gas was seen, but the potential may hide one further in.", "in_rev-vdW-DF2": {"bonded": "Ru to 3 Ru; O to 2 Ru (×3); O to 1 Ru", "bonded_on_the_clean_face": "Ru to 3 Ru; O to 3 Ru (×2); O to 1 Ru (×2)", "bonds_to_the_slab_Å": {"Ru1–Ru(s)": [2.48, 2.49, 2.52], "O2–Ru(s)": [2.02, 2.06], "O3–Ru(s)": [2.04, 2.06], "O4–Ru(s)": [1.97, 2.16], "O5–Ru(s)": [1.95]}, "own_bonds_Å": {"Ru1–O2": 2.08, "Ru1–O3": 2.1, "Ru1–O4": 2.06, "Ru1–O5": 1.87}, "bader_charge_e": -2.16, "bader_charges_e": {"Ru1": 1.11, "O2": -0.83, "O3": -0.85, "O4": -0.84, "O5": -0.75}, "work_function_eV": {"the_layer_alone": 6.17, "with_it": 6.28}, "wavenumbers_cm-1": "140 146 218 235 260 275 324 333 349 390 422 478 504 522 640", "to_the_nearest_spectators_Å": ["O5–C(l) 2.65", "O3–C(l) 2.94", "O4–C(l) 2.98"], "structure_Å": "Ru1 0.00 0.00 1.78; O2 -2.05 0.25 1.53; O3 -0.63 -1.99 1.58; O4 2.05 0.04 1.51; O5 0.12 1.87 1.87; Ru(s) 1.41 -0.87 -0.12; Ru(s) 0.01 1.66 -0.07; Ru(s) -1.46 -0.97 0.03; Ru(s) -2.67 1.40 -0.06; Ru(s) -0.02 -3.16 0.00; Ru(s) 2.70 1.46 0.03; C(l) -1.79 3.71 1.81; C(l) -0.08 -4.87 1.39; C(l) 2.55 -2.88 1.83"}, "doubts": ["Some of these results are doubtful; see the notes after them."], "notes_on_the_results": {"doubts": ["In rev-vdW-DF2 5 of 7 starts of RuO4* didn't stay as they were. The lowest of those became RuO2* + 2 O*, 0.55 eV below the given state, which may be short-lived.", "On PET-MAD 14 of 56 starts of RuO4* broke up, so it may split where it reaches the slab, as most of those starts put it in a ready hole in the layer. Its state is only the lowest that stayed whole.", "In rev-vdW-DF2 3 of 5 starts of RuO4* on the clean face didn't stay as they were. The lowest of those became RuO2* + 2 O*, 0.89 eV below the given state, which may be short-lived.", "On PET-MAD 25 of 64 starts of RuO4* on the clean face broke up, so it may split as it lands. Its state is only the lowest that stayed whole.", "In RuO4* on the clean face one Ru–O bond is 2.38 Å, against another's 1.83, so that ligand has nearly left.", "In RuO4* on the clean face one Ru–O bond is 2.37 Å, against another's 1.83, so that ligand has nearly left."]}, "run_times": ["a search for a fragment's layers with the learned potential PET-MAD (104 atoms): 2,716 s on 16 vCPUs (AMD EPYC).", "anneals by molecular dynamics, and relaxations with a learned potential, and not DFT (76 atoms): 101 s on one shared H100.", "relaxations with a learned potential, and not DFT, 2 runs (76 to 81 atoms): 2 to 3 s each on one shared H100.", "rev-vdW-DF2 relaxation of a slab in our DFT code, 19 runs (76 to 81 atoms): 64 to 2,489 s each on 16 vCPUs (AMD EPYC, Intel Xeon).", "rev-vdW-DF2 single point on a slab in our DFT code, with a search for lower electronic states, 7 runs (76 to 81 atoms): 30 to 980 s each on 16 vCPUs (AMD EPYC, Intel Xeon).", "a search for a fragment's poses with the learned potential PET-MAD (69 atoms): 310 s on 16 vCPUs (AMD EPYC).", "a search for a fragment's poses among spectators with the learned potential PET-MAD (81 atoms): 862 s on 16 vCPUs (AMD EPYC).", "r²SCAN+rVV10 single point on a slab in our DFT code, with a search for lower electronic states, 5 runs (76 to 81 atoms): 111 to 450 s each on 16 vCPUs (AMD EPYC, Intel Xeon).", "optB88-vdW single point on a slab in our DFT code, with a search for lower electronic states, 5 runs (76 to 81 atoms): 48 to 116 s each on 16 vCPUs (AMD EPYC, Intel Xeon).", "RPBE single point on a slab in our DFT code, with a search for lower electronic states, 5 runs (76 to 81 atoms): 41 to 109 s each on 16 vCPUs (AMD EPYC, Intel Xeon).", "rev-vdW-DF2 force constants of an adsorbate by finite differences in our DFT code, 2 runs (81 atoms): 418 to 1,195 s each on 16 vCPUs (AMD EPYC, Intel Xeon).", "rev-vdW-DF2 relaxation with a molecule's height held in our DFT code, with the learned potential PET-MAD choosing the steps, 2 runs (81 atoms): 149 to 200 s each on 16 vCPUs (AMD EPYC)."]}